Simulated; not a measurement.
{"formula": "Ca3Al2Ge4", "space_group": "C2/m", "property": "orbital make-up of the electronic states", "method": {"name": "r²SCAN, with Löwdin's projections of the states", "program": "our DFT code", "known_error": "In our tests on 61 crystals, our DFT code and VASP agreed within 0.05 eV on a centre and 1 point on a share nine times in ten, but another choice of orbitals often changes a share by 10 to 60% of itself, and typically moves a centre by 0.1 eV, or by 0.3 for an early metal's d and 0.7 for a metal's p."}, "notes": ["Our DFT code projects the states on free atoms' orbitals, made orthogonal by Löwdin's method, and our own script averages over energy, so counts and shares are approximate.", "A shell's centre is the mean energy of the middle 80% of its filled states, over all its element's atoms, and its marks are the means around their 10% and 90% points. Its count includes its share of the bonds, so a formally empty shell has one too.", "Energies are from the Fermi level, and states are counted down to −17 eV. A shell may have gaps between its marks, so its centre is a mean and needn't be a level. Weight in a distant band can pull a mark far out, and the centre too.", "Densities of states are of both spins, and are converged to about 5%, except beside narrow peaks and in dips. Those at the Fermi level are averaged over about 0.1 eV, so beside a steep edge they take in its tail.", "The rest of the states lies in shells that aren't named, such as most elements' outer s, or in no orbital, as between the atoms. Most metals' empty p shells aren't projected on, so their neighbours' counts and shares take in part of that weight.", "The empty d shell of Ca is projected on for the shares, and not for the counts.", "The d shell of Ca is wide enough to take in part of the neighbours' states, so its weight at the Fermi level can be too high."], "caution": "The crystal's structure or ground state is in some doubt; see the notes after the results.", "values": {"filled_shells": {"Al 3p": {"electrons_per_atom": 2.1, "centre_eV": -4.81, "lower_mark_eV": -9.8, "upper_mark_eV": -1.7}, "Ge 4s": {"electrons_per_atom": 1.5, "centre_eV": -8.8, "lower_mark_eV": -11.0, "upper_mark_eV": -3.8}, "Ge 4p": {"electrons_per_atom": 3.5, "centre_eV": -2.9, "lower_mark_eV": -6.1, "upper_mark_eV": -1.0}}, "states_at_the_fermi_level_per_eV_per_atom": 0.022, "mean_states_per_eV_per_atom_in_ranges_from_the_fermi_level": {"−1.5 to 0 eV": 0.3, "−0.3 to 0 eV": 0.03, "0 to 0.3 eV": 0.067, "0 to 1.5 eV": 0.42}, "shares_at_the_fermi_level_percent": {"Ca 3d": 34, "Ge 4p": 32, "Al 3p": 8, "Ge 4s": 6, "the rest": 21}, "states_at_the_fermi_level_per_eV_per_atom_of_its_element": {"Ca 3d": 0.022, "Al 3p": 0.008, "Ge 4s": 0.003, "Ge 4p": 0.016}}, "structure": {"cell": {"a": 12.285, "b": 4.049, "c": 8.621, "beta": 111.49}, "sites": [["Ca", "2a", 0, 0, 0], ["Ca", "4i", 0.3935, 0, 0.3101], ["Al", "4i", 0.295, 0, 0.6461], ["Ge", "4i", 0.0968, 0, 0.3882], ["Ge", "4i", 0.2913, 0, 0.9451]], "relaxed_in": "r²SCAN", "starting_structure": "a calculated one from the Alexandria database"}, "ground_state": {"method": "r²SCAN", "program": "our DFT code", "energy_above_hull_meV_per_atom": 28, "magnetic_order": "none"}, "notes_on_the_results": {"notes": ["Within 1.5 eV of the Fermi level the density of states, per eV and atom and averaged over about 0.1 eV, is highest (0.65) at +1.25 eV. Within 1.5 eV of the Fermi level it is lowest (0.013) at −0.05 eV.", "The remaining notes are on the crystal's structure and ground state.", "The ground state's bands, in r²SCAN, touch or overlap only slightly, and that functional can close a real gap."]}, "run_times": {"this_property": ["Our DFT code, r²SCAN single point with density of states, 2 runs (9 atoms, 405 k-points, 2,312-point k-mesh for the density of states): 42 to 44 s each on 16 vCPUs (AMD EPYC).", "Of these, the runs added for the analysis of the shells (methods run: r²SCAN) used 12 vCPU-minutes.", "Of these, the runs added for the analysis of the Fermi level (methods run: r²SCAN) used 11 vCPU-minutes.", "A calculation may also rest on runs that weren't added for it."]}}